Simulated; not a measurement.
{"formula": "BaZn2", "space_group": "Imma", "property": "electric field gradients and quadrupole couplings", "method": {"name": "r²SCAN", "program": "dft", "known_error": "In our tests on 74 crystals, 83 quadrupole couplings of various elements lay typically 10% from the measured ones, and within 25% four times in five, though small ones can be far off."}, "notes": ["The gradients are for atoms at rest. Vzz is the tensor's principal value of largest size. A coupling is the size of eQVzz/h, for the isotope's tabulated quadrupole moment Q (Stone, IAEA, INDC(NDS)-0833, 2021)."], "caution": "Some of these results are doubtful; see the notes after them.", "structure": {"cell": {"a": 5.051, "b": 8.12, "c": 7.537}, "sites": [["Ba", "4e", 0, 0.25, 0.0643], ["Zn", "8h", 0, 0.0834, 0.6543]], "relaxed_in": "r²SCAN", "starting_structure": "a calculated one from the Alexandria database"}, "values": {"sites": {"Ba": {"Vzz_1e21_V_per_m2": 3.64, "asymmetry": 0.07, "isotope": "137Ba", "quadrupole_coupling_size_MHz": 20.8, "highest_NQR_line_MHz": 10.4}, "Zn": {"Vzz_1e21_V_per_m2": -2.38, "asymmetry": 0.65, "Vzz_axis": "at 42° to its shortest bond (to Zn)", "isotope": "67Zn", "quadrupole_coupling_size_MHz": 7.02, "highest_NQR_line_MHz": 1.97}}}, "ground_state": {"method": "r²SCAN", "program": "dft", "energy_above_hull_meV_per_atom": 26, "magnetic_order": "none"}, "notes_on_the_results": {"notes": ["At Ba, a coarser mesh of k-points may change the gradient by up to a quarter, or by 0.04 × 10²¹ V/m² where it is small."]}, "run_times": {"this_property": ["r²SCAN single point with electric field gradients (6 atoms, 2,592 k-points): 28 s on 16 vCPUs (Intel Xeon).", "r²SCAN single point with electric field gradients (6 atoms, 1,215 k-points): 48 s on 4 vCPUs (Intel Xeon).", "Together these used 11 vCPU-minutes."]}}